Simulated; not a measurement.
{"formula": "V2S3", "space_group": "P-1", "property": "lattice thermal conductivity", "of": {"temperature_K": 600}, "method": {"name": "the phonons' Boltzmann equation with three-phonon, four-phonon and isotope scattering but none by electrons or spins, and wave-like tunnelling between branches, on forces from r²SCAN", "program": "The DFT code, phono3py 4.13 and FourPhonon 1.3, with our own scripts for the force constants", "known_error": "In our tests near 300 K, some in PBEsol, crystals that were too anharmonic for this method or had imaginary modes came out at 0.3 to 4 times the measured value."}, "notes": ["The forces are those of the antiferromagnetic state that was calculated, at 0 K. Heat that the spins carry is left out, and so is their scattering of phonons. That scattering would lower the lattice's part, above all where the spins are disordered. In r²SCAN the crystal has no gap, or one of under 0.1 eV. Heat that electrons carry, which is most of a good metal's, is left out, and so is their scattering of phonons. In our test, InAs, InSb and black phosphorus, whose calculated gaps are under 0.1 eV, came within 13% of their measured conductivities. Cu, TiC and θ-TaN came within 15% of the lattice's part in published calculations that have that scattering, but W was 4 times as high. Al was about 2 to 3.5 times as high as published even without it. TiN, HfN, TaC and NbC, which were checked for their high values, were 4 to 9 times as high as published lattice parts.", "An element's sites are numbered in the order in which the structure lists them.", "The supercells' electrons are smeared by 0.2 eV, which weakens any anomaly that comes from the Fermi surface.", "Wavevectors q are in the reciprocal axes of the conventional cell.", "The remaining notes are on the crystal's structure and ground state.", "Without a U, r²SCAN can turn an insulating sulfide or selenide with moments into a metal, as r²SCAN did GaV₄S₈ in our tests, though most such metals had no gap in HSE06 either.", "r²SCAN can give a metal moments that are too large, or that the real one lacks, and can choose the wrong order.", "r²SCAN's large moments on V made several metals' volumes over 5% too large in our tests."], "caution": "Some of these results are doubtful; see the notes after them.", "values": {"conductivity_W_per_m_K": null}, "structure": {"cell": {"a": 5.995, "b": 6.615, "c": 8.816, "alpha": 99.78, "beta": 90.2, "gamma": 90.03}, "sites": [["V", "2i", 0.2323, 0.1001, 0.0758], ["V", "2i", 0.2357, 0.7471, 0.7454], ["V", "2i", 0.243, 0.4126, 0.4284], ["V", "2i", 0.2609, 0.7556, 0.2484], ["S", "2i", 0.0751, 0.0828, 0.8286], ["S", "2i", 0.0854, 0.4253, 0.1718], ["S", "2i", 0.0875, 0.7512, 0.4972], ["S", "2i", 0.4106, 0.7667, 0.9971], ["S", "2i", 0.4183, 0.0933, 0.3239], ["S", "2i", 0.4216, 0.4228, 0.668]], "relaxed_in": "r²SCAN", "starting_structure": "a calculated one from the Open Quantum Materials Database"}, "ground_state": {"method": "r²SCAN", "program": "dft", "energy_above_hull_meV_per_atom": 18, "magnetic_order": "antiferromagnetic", "kind_of_order_is_decided_in_this_method": false}, "notes_on_the_results": {"notes": ["The conductivity isn't settled, since at 600 K the calculated widths of its phonons are on average 13.9% of their frequencies, and we trust this perturbation theory only up to 8%. Without four-phonon scattering, whose calculated rates are unsure once they are so high, the mean width would be 8.2%. The fitted force constants give no imaginary phonon.", "The solution itself came to 0.69 W/(m K), as a mean over directions. That and the figures below may be far off, and count as no values. In our tests, crystals that were too anharmonic mostly came out at 0.4 to 0.9 times their measured conductivities, but CuI at 4 times. The force constants were fitted to the forces in 70 randomly displaced supercells, without the long-range forces of Born charges, which need a gap.", "By direction, the solution came to 0.70 W/(m K) along a, 0.67 along b and 0.69 along c, and its principal values are 0.65, 0.69 and 0.73. The lowest lies 31° from b.", "The heat capacity is 2.33 MJ/(m³ K). In displacements as large as classical thermal motion's, the cubic forces are 25% of the harmonic ones. The strongest bonds set that figure, which says little of a loosely held atom. Over all the modes, most of which carry little heat, the phonons' widths are on average 13.9% of their frequencies, and would be 8.2% without four-phonon scattering. Four-phonon collisions make 35% of the scattering of those that carry the heat.", "Half of the heat is carried by phonons below 44 cm⁻¹, and nine tenths below 186, in a spectrum that reaches 383. Half is carried by free paths of over 6.2 nm, in modes that hold 0.22% of the heat capacity. Half is carried by phonons that are faster than 3.4 km/s, and half by those that live longer than 1.7 ps. These medians follow whichever modes still carry the heat, so more scattering can raise them.", "By frequency, in steps of 50 cm⁻¹ from zero, the shares of the heat are 52, 22, 12, 7, 2 and 3%, with 2% above 300. By branch, counted from the lowest at each wavevector, the first 6 carry 11, 35, 22, 3, 3 and 3%, and the other 54 together 23%.", "These are the 8 modes with the largest shares of the heat on this mesh of 315 wavevectors, each with its number of equivalent wavevectors, its frequency, speed and lifetime, and their joint share: branch 3 at q = (1/9, 0, 0), ×2, 36 cm⁻¹, 5.7 km/s, 6.6 ps, 8.2%; branch 2 at q = (1/9, 0, 0), ×2, 23 cm⁻¹, 3.7 km/s, 12 ps, 6.5%; branch 2 at q = (0, 1/7, 0), ×2, 27 cm⁻¹, 3.6 km/s, 10 ps, 6.2%; branch 2 at q = (0, 0, 1/5), ×2, 29 cm⁻¹, 3.7 km/s, 5.6 ps, 3.9%; branch 3 at q = (0, 1/7, 0), ×2, 44 cm⁻¹, 5.8 km/s, 2.2 ps, 3.6%; branch 1 at q = (0, 0, 1/5), ×2, 27 cm⁻¹, 3.4 km/s, 5.1 ps, 3.0%; branch 2 at q = (1/9, 1/7, −1/5), ×2, 40 cm⁻¹, 3.4 km/s, 6.6 ps, 2.9%; branch 2 at q = (0, 1/7, −1/5), ×2, 36 cm⁻¹, 3.5 km/s, 4.4 ps, 2.5%. The modes nearest Γ also stand for the longer waves that the mesh misses, so their shares, and those of the lowest frequencies, depend on the mesh. The four-phonon rates are sampled at random, so the lifetime and share of a mode that is scattered mostly that way can be far off.", "It would be 44% higher without four-phonon scattering, the same with one isotope of each element, and the same by relaxation times, which treat every collision as resisting the flow. Tunnelling between modes gives 56% of it, or 0.39 W/(m K), which is left out of the shares of the heat above. Our own correction for the longest sound waves, which phono3py's mesh samples poorly, gives 9% of the conductivity. In grains of 100 nm, whose walls scatter every phonon, it is 0.65 W/(m K), or 94% as much. That includes 0.39 W/(m K) of tunnelling, which was calculated again with the walls' scattering added to the modes' widths. Of the heat in those grains, tunnelling aside, half is carried below 55 cm⁻¹ and nine tenths below 193, and the lowest three branches carry 64%. With tunnelling, the conductivity within such a grain is 0.65 W/(m K) along a, 0.64 along b and 0.67 along c. Tunnelling isn't calculated again for the mean values without four-phonon scattering and with one isotope of each element, but is held at 0.39 W/(m K).", "By the fitted force constants, the lowest optical mode at Γ is 80 cm⁻¹, with 72% of its kinetic energy on V (42% on V1 and 29% on V3) and 28% on S; and the lowest mode of the waves that double the cell, at q = (1/2, 1/2, 0), is 46 cm⁻¹, with 77% of its kinetic energy on V (37% on V3 and 32% on V1) and 23% on S. A mode can be low because its atoms are heavy, so these shares needn't show which atom is held most loosely.", "At 600 K its phonons are strongly damped. Heat then also shifts their frequencies, which is left out, and can change the value by a third or more. This cell is nearly made up of copies of a smaller one, whose branches it folds together, so tunnelling's share isn't settled. In our test, on structures that a learned potential relaxed and with its forces, practically pure MgO, Si and AlN in cells of 16 to 64 atoms got 11 to 25% less conductivity than in their own cells, and up to 22% of it counted as tunnelling, against under 1%.", "A separate calculation of its harmonic spectrum, by frozen waves, found no imaginary mode at its own wavevectors.", "The remaining notes are on the crystal's structure and ground state.", "The crystal's relaxation began in space group R-3 with 10 atoms in the primitive cell, and didn't keep that symmetry.", "The magnetic order is undecided, since the states that were compared may fill their orbitals differently.", "Against the structure on which the magnetic orders were first compared, the lowest one's relaxation strains the crystal by up to 3.4% and shifts atoms by up to 0.17 Å."]}, "run_times": {"this_property": ["Drawing of randomly displaced supercells: 5 s on 4 vCPUs (Intel Xeon).", "r²SCAN single point, 72 runs (spin-polarised): from 2.2 min (120 atoms, 2×2×2 k-mesh) to 14 min (200 atoms, 12 k-points) on 16 vCPUs (AMD EPYC), summing to 6.6 h.", "r²SCAN single point, 2 runs (200 atoms, 18 k-points, spin-polarised): 7.1 to 7.3 min each on 32 vCPUs (AMD EPYC).", "phono3py and FourPhonon, phonon Boltzmann transport with three-phonon scattering and randomly sampled four-phonon processes, after a fit of force constants to given forces (20 atoms, 315 three-phonon q-points): 10 min on 16 vCPUs (AMD EPYC).", "Together these used 116 vCPU-hours."]}}